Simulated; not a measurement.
{"formula": "TiFeIrGa", "space_group": "F-43m", "property": "refractive index and optical absorption", "method": {"name": "r²SCAN by independent particles, moved to HSE06's gap, without excitons, local fields, phonons or spin–orbit coupling", "program": "dft", "known_error": "We have no test on magnets, and in our tests on 54 other crystals with direct gaps over 1.2 eV, it missed the refractive index measured below the gap by 3% on average."}, "notes": ["Spin–orbit coupling, which is left out, may change the gap and this spectrum.", "HSE06 can open a false gap in a magnetic chalcogenide, pnictide or intermetallic compound of V, Cr, Fe, Co or Ni that is really a metal, or make a real gap far too wide: in one of our tests three times the measured one.", "The onsets share the error of HSE06's gap. In our tests on 44 magnetic insulators of 3d metals, HSE06 missed the measured gap, mostly an edge of absorption, by 0.7 eV on average, and was usually too wide.", "The remaining notes are on the crystal's structure and ground state.", "r²SCAN puts the magnetic metals Cr, Fe and Co too low in energy beside many of their compounds, so one that has been made can seem unstable, most of all where that element is among its competing phases.", "The ground state's two gaps alone don't show whether spin–orbit coupling has inverted the bands.", "r²SCAN can choose the wrong magnetic order, or give one to a crystal that really has none."], "caution": "Some of these results are doubtful; see the notes after them.", "values": {"refractive_index_at_long_wavelengths": 5.21, "electronic_permittivity": 27.2, "refractive_index_at_589_nm": 5.69, "abbe_number": null, "onset_of_direct_absorption_at_1_per_μm_eV": 0.93, "onset_above_band_gap_eV": 0.05, "onset_of_direct_absorption_at_10_per_μm_eV": 1.22, "direct_absorption_at_589_nm_per_μm": 69, "efficiency_of_an_ideal_solar_cell_0.5_μm_thick_by_direct_absorption_percent": 28.1}, "structure": {"cell": {"a": 5.968}, "sites": [["Ti", "4a", 0, 0, 0], ["Fe", "4c", 0.25, 0.25, 0.25], ["Ir", "4d", 0.75, 0.75, 0.75], ["Ga", "4b", 0.5, 0.5, 0.5]], "relaxed_in": "r²SCAN", "starting_structure": "a calculated one from the Alexandria database"}, "ground_state": {"method": "r²SCAN", "program": "dft", "energy_above_hull_meV_per_atom": 46, "magnetic_order": "antiferromagnetic"}, "notes_on_the_results": {"notes": ["Every transition is moved up by 0.75 eV, which makes the least direct gap 0.93 eV, as in HSE06. The band gap in HSE06 is 0.88 eV, and without phonons nothing is absorbed between the two.", "The transition across r²SCAN's least direct gap is weak: its Kane energy 2|p|²/m is 0.94 eV, as a mean over polarisations. Several states lie at each end, and the Kane energy is summed over those at one end. The first transition at that point whose mean Kane energy is 1 eV or more lies 1.60 eV higher.", "Up to 8 eV, the mean ε₂, smoothed, has peaks of 34 at 2.1 eV, 34 at 2.4 eV and 32 at 3.7 eV.", "Light of 589 nm lies above the direct gap, so the index there is the real part of a complex one, which we haven't tested and which can change fast with the wavelength. The mean index doesn't rise from 656 nm to 486, where it is 6.78 and 4.34, so it has no Abbe number.", "Sunlight (AM1.5G) offers 52.1 mA/cm² above the band gap of 0.88 eV, of which a film 500 nm thick on a mirror, with no reflection at its front, absorbs 51.8 by direct transitions. With only the radiative loss of a perfect absorber with that gap, a film's efficiency would be 28.1%. That is as uncertain as the absorption near the edge.", "The shift exceeds the gap that it corrects, so the strength of the absorption near the edge is uncertain. Where that absorption is strong, the index is uncertain too, even at long wavelengths. In a magnet one shift for all transitions is crude, and those within an ion's own shell, which colour many such crystals, are missing. Its magnetic order, with its orbitals, has less symmetry than the given structure, and so adds to any difference between polarisations. Domains, or warmth, would average that part out. If p, d or f levels of Ir form a band edge, spin–orbit coupling mixes them, which can brighten a weak or forbidden transition, though not one that parity forbids.", "The order of its spins splits polarisations that the given structure makes alike, so the spread of the onsets is unsure, and the birefringence may owe something to that order.", "The remaining notes are on the crystal's structure and ground state.", "Calculated moments can open a gap as narrow as this crystal's in one that is really a metal, as r²SCAN's do in TaSe₂, though a real gap may also be wider."]}, "run_times": {"this_property": ["HSE06 single point with band energies, 2 runs (8 atoms, 64 k-points, spin-polarised): 36 s (bands at 3 k-points) and 49 s (bands at 4 k-points) on 16 vCPUs (AMD EPYC).", "HSE06 single point (8 atoms, 64 k-points, spin-polarised): 2.2 min on 16 vCPUs (AMD EPYC).", "r²SCAN single point with independent-particle optics, 2 runs (8 atoms, 392 k-points, spin-polarised): 73 s (1 k-point for the optics, 40 empty bands) and 19 min (54 empty bands) on 4 vCPUs (AMD EPYC).", "Together these used 2.3 vCPU-hours."]}}